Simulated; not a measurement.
{"formula": "Ba2SnO2Se2", "space_group": "I4/mmm", "property": "infrared spectrum", "method": {"name": "r²SCAN, from the harmonic vibrations at Γ and the Born charges", "program": "dft", "known_error": "In our tests of r²SCAN on 200 measured infrared and Raman lines of 41 crystals, half of the frequencies were within 1.6% and nine in ten within 7%, soft ones worst, but no intensity was compared with a measurement."}, "notes": ["By symmetry, the optical modes are 2A1g + 2Eg, seen in Raman spectra alone; 3A2u + 4Eu, seen in infrared spectra alone; and B2u, seen in neither.", "Only a few kinds of bond are examined in naming a mode's motion, so it may also stretch others.", "The lines are at their harmonic, transverse frequencies. Stability away from Γ wasn't calculated. Intensities are areas, averaged over directions and for a mole of the formula as it's written. A relative one has the largest as 100, and is null where symmetry forbids the line. Brackets give the direction of the field that is absorbed. Only the main shares of the kinetic energy are given.", "The values leave out spin–orbit coupling.", "The remaining notes are on the crystal's structure and ground state.", "With spin–orbit coupling a gap in r²SCAN is usually too narrow, so it needn't be nearer the real one than the gap without."], "caution": "The crystal's structure or ground state is in some doubt; see the notes after the results.", "structure": {"cell": {"a": 4.44, "c": 16.037}, "sites": [["Ba", "4e", 0, 0, 0.3802], ["Sn", "2a", 0, 0, 0], ["O", "4c", 0, 0.5, 0], ["Se", "4e", 0, 0, 0.164]], "relaxed_in": "r²SCAN", "starting_structure": "a calculated one from the Alexandria database"}, "values": {"infrared_active_lines": 7, "strongest_line_cm-1": 192, "its_intensity_km_per_mol": 1517, "total_intensity_km_per_mol": 4172, "highest_polar_longitudinal_frequency_cm-1": 402, "lines": [{"frequency_cm-1": 62, "symmetry": "Eg", "relative_intensity": null, "raman_active": true, "kinetic_energy": "Ba 66%, Se 34%"}, {"frequency_cm-1": 94, "symmetry": "A2u (∥ c)", "relative_intensity": 9, "raman_active": false, "kinetic_energy": "Ba 53%, Se 28%, Sn 17%"}, {"frequency_cm-1": 101, "symmetry": "Eu (⊥ c)", "relative_intensity": 12, "raman_active": false, "kinetic_energy": "Sn 71%, Se 19%"}, {"frequency_cm-1": 107, "symmetry": "A1g", "relative_intensity": null, "raman_active": true, "kinetic_energy": "Ba 97%"}, {"frequency_cm-1": 148, "symmetry": "Eu (⊥ c)", "relative_intensity": 64, "raman_active": false, "kinetic_energy": "Ba 45%, Se 45%"}, {"frequency_cm-1": 153, "symmetry": "Eg", "relative_intensity": null, "raman_active": true, "kinetic_energy": "Se 66%, Ba 34%"}, {"frequency_cm-1": 179, "symmetry": "A1g", "relative_intensity": null, "raman_active": true, "kinetic_energy": "Se 97%"}, {"frequency_cm-1": 192, "symmetry": "Eu (⊥ c)", "relative_intensity": 100, "raman_active": false, "kinetic_energy": "O 84%", "motion": "stretches Sn–O"}, {"frequency_cm-1": 210, "symmetry": "A2u (∥ c)", "relative_intensity": 13, "raman_active": false, "kinetic_energy": "Sn 54%, Se 44%"}, {"frequency_cm-1": 240, "symmetry": "B2u", "relative_intensity": null, "raman_active": false, "kinetic_energy": "O 100%"}, {"frequency_cm-1": 304, "symmetry": "A2u (∥ c)", "relative_intensity": 28, "raman_active": false, "kinetic_energy": "O 90%"}, {"frequency_cm-1": 335, "symmetry": "Eu (⊥ c)", "relative_intensity": 49, "raman_active": false, "kinetic_energy": "O 98%", "motion": "stretches Sn–O"}]}, "ground_state": {"method": "r²SCAN", "program": "dft", "energy_above_hull_meV_per_atom": 88, "magnetic_order": "none"}, "notes_on_the_results": {"notes": ["The Born charges, as means over directions and each element's atoms, are 2.58 for Ba, 4.39 for Sn, −2.69 for O and −2.09 for Se. A line's dipole needn't follow from the mean Born charges, since their principal values run from −4.23 to −1.76 for O and from −2.62 to −1.83 for Se.", "The remaining notes are on the crystal's structure and ground state.", "In r²SCAN, a gap as narrow as this crystal's is often half the real one, or less."]}, "run_times": {"this_property": ["r²SCAN DFPT Γ-point phonons, permittivity and Born charges with their ground state (7 atoms, 243 k-points, further k-points of its own for the field's response): 72 s on 16 vCPUs (Intel Xeon)."]}}